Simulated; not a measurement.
{"formula": "BaZn2In2", "space_group": "I4/mmm", "property": "Bader charges", "method": {"name": "r²SCAN, with Bader's analysis of the density", "program": "our DFT code", "known_error": "In our tests on over 100 crystals, our DFT code's and VASP's mean charges of an element differed by 0.01 e in the median, and by about 0.3 e at most, in perchlorates, where our DFT code's match a calculation with all the electrons."}, "notes": ["A Bader charge is not an oxidation state: in a salt it's usually smaller, and in an alloy it also counts how the atoms share the space.", "Our own script averages the atoms' charges, and gives any maximum of the density on a bond between two like atoms of a non-metal or metalloid to those atoms.", "Electrons between the atoms, as in an electride, count as an atom's unless the density has a maximum there.", "The remaining notes are on the crystal's structure and ground state.", "Another structure of this formula, one from OQMD in space group I4/mmm too but with its atoms arranged differently, lies 32 meV per atom below the crystal."], "structure": {"cell": {"a": 4.743, "c": 11.498}, "sites": [["Ba", "2a", 0, 0, 0], ["Zn", "4d", 0, 0.5, 0.25], ["In", "4e", 0, 0, 0.3718]], "relaxed_in": "r²SCAN", "starting_structure": "a calculated one from the Open Quantum Materials Database"}, "values": {"mean_charges_e": {"Ba": 1.24, "Zn": -0.22, "In": -0.4}, "mean_basin_volumes_Å3": {"Ba": 28.4, "Zn": 21.5, "In": 29.0}}, "ground_state": {"method": "r²SCAN", "program": "our DFT code", "energy_above_hull_meV_per_atom": 68, "magnetic_order": "none"}, "run_times": {"this_property": ["Our DFT code, r²SCAN single point with Bader charges (5 atoms, 864 k-points): 20 s on 4 vCPUs (Intel Xeon)."]}}